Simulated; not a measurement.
{"formula": "Ca2Ru2SnSi", "space_group": "P4mm", "property": "Mössbauer parameters", "of": {"nucleus": "99Ru"}, "method": {"name": "r²SCAN", "program": "dft", "known_error": "In our tests its isomer shifts missed 11 measured ones by 0.06 mm/s on average, of a range of 1.9."}, "notes": ["The parameters are for atoms at rest. Velocities are for the γ ray of 89.4 keV. The coupling is eQVzz, for the excited level's tabulated quadrupole moment Q of +231 mb (Stone, IAEA, INDC(NDS)-0833, 2021).", "The isomer shift is against Ru metal, from the density at the nucleus by a straight line that is fitted to the measured shifts of 11 sites. Four of those are complex ions, which we calculated in salts of our own choice. We haven't compared this nucleus's calculated couplings with measured ones.", "Spin–orbit coupling is left out, which can move the gradients at and beside Sn. In our tests it moved some heavy elements' by next to nothing, and Bi's in Bi₂Se₃ by over half."], "structure": {"cell": {"a": 4.389, "c": 6.844}, "sites": [["Ca", "1a", 0, 0, 0], ["Ca", "1b", 0.5, 0.5, 0.3836], ["Ru", "2c", 0.5, 0, 0.7084], ["Sn", "1a", 0, 0, 0.4899], ["Si", "1b", 0.5, 0.5, 0.8489]], "relaxed_in": "r²SCAN", "starting_structure": "a calculated one from the Open Quantum Materials Database"}, "values": {"sites": {"Ru": {"isomer_shift_mm_per_s": -0.45, "quadrupole_coupling_mm_per_s": 0.61, "Vzz_1e21_V_per_m2": 7.82, "asymmetry": 0.18, "Vzz_axis": "along c"}}}, "ground_state": {"method": "r²SCAN", "program": "dft", "energy_above_hull_meV_per_atom": 70, "magnetic_order": "none"}, "notes_on_the_results": {"notes": ["By Löwdin's projections, Ru's d orbitals hold 7.62 electrons, and dxy + dx²−y² − (dxz + dyz)/2 − dz² is −0.25, with z along the axis of Vzz. These counts move charge from anions to cations, so they compare only between sites with like neighbours, and to about 0.03 electron. A positive imbalance makes Vzz more positive, but uneven p orbitals, which aren't counted, often outweigh it."]}, "run_times": {"this_property": ["r²SCAN single point with electric field gradients (6 atoms, 3,042 k-points): 19 s on 16 vCPUs (AMD EPYC).", "r²SCAN single point with electric field gradients (6 atoms, 1,400 k-points): 30 s on 4 vCPUs (AMD EPYC).", "r²SCAN single point (6 atoms, 640 k-points): 26 s on 4 vCPUs (AMD EPYC).", "Together these used 8.8 vCPU-minutes."]}}